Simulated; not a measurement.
{"formula": "InCl3", "space_group": "C2/m", "property": "relaxed structure and ground state", "method": {"name": "PBE+D3", "program": "dft", "in_general": "The crystal is relaxed with density functional theory in a plane-wave PAW code, using PBE+D3, with spin. That is PBE, a GGA functional, with the D3(BJ) correction for dispersion forces. DFT starts from a learned potential's guess (PET-MAD or PET-OMat) where that lies near the starting structure, and from the starting structure too where the guess goes far. A few collinear magnetic orders are tried wherever a moment survives, and the relaxation keeps the starting symmetry unless such an order lowers it. All this is at 0 K, for perfectly ordered crystals, without zero-point energy, spin–orbit coupling or a Hubbard U."}, "values": {"volume_Å3_per_atom": 27.08, "density_g_per_cm3": 3.39, "formation_energy_eV_per_atom": -1.249, "band_gap_eV": 3.39, "least_direct_gap_eV": 3.47, "magnetic_order": "none"}, "structure": {"cell": {"a": 6.466, "b": 11.183, "c": 6.351, "beta": 109.39}, "sites": [["In", "4g", 0, 0.1665, 0], ["Cl", "4i", 0.2254, 0, 0.2445], ["Cl", "8j", 0.246, 0.1755, 0.7592]], "relaxed_in": "PBE+D3", "starting_structure": "a calculated one from the Materials Cloud three-dimensional crystals database, as copied in the data set Massive Atomic Diversity", "before_relaxation": {"space_group": "C2/m", "cell": {"a": 6.454, "b": 11.174, "c": 6.597, "beta": 108.52}, "sites": [["In", "4g", 0, 0.1666, 0], ["Cl", "4i", 0.2167, 0, 0.2319], ["Cl", "8j", 0.2466, 0.1786, 0.7694]]}}, "notes_on_the_results": {"notes": ["Relaxed InCl₃: space group C2/m, 8 atoms in the primitive cell, 27.08 Å³ per atom, 3.39 g/cm³", "Neighbours: In has 6 Cl at 2.55 Å [InCl₆ octahedron, angles 86 to 93°]. Cl1 has 2 In at 2.55 Å (94° apart). Cl2 has 2 In at 2.55 Å (94° apart). The shortest In–In distance is 3.72 Å.", "The strongest bonds, judged by their lengths, form layers, and the shortest contact between those is Cl–Cl at 3.71 Å.", "Formation energy: −1.249 eV per atom, from fcc In (space group Fm-3m, not its usual form) and Cl₂ molecules.", "Magnetism: no moments survive from a start with parallel spins.", "Band gap (PBE+D3): 3.39 eV, indirect, from the zone-boundary point k = (0, 1, 0) to Γ. The least direct gap is 3.47 eV, at Γ. Here k is in the reciprocal axes of the conventional cell."]}, "run_times": {"this_calculation": ["PBE+D3 single point (8 atoms, 36 k-points, spin-polarised): 6 s on 4 vCPUs (Intel Xeon).", "PBE+D3 relaxation (8 atoms, 36 k-points, 7 steps): 10 s on 4 vCPUs (Intel Xeon).", "PBE+D3 relaxation (8 atoms, 192 k-points, 2 steps): 4 s on 16 vCPUs (AMD EPYC).", "PBE+D3 single point with band energies, 2 runs (8 atoms, 36 k-points): 9 s (bands at 20 k-points) and 10 s (bands at 118 k-points) on 4 vCPUs (Intel Xeon).", "s-dftd3, D3 dispersion energies at several volumes (8 atoms): 1 s on 4 vCPUs (Intel Xeon).", "Together these used 3.5 vCPU-minutes."]}}